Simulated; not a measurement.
{"formula": "BaGeF6", "space_group": "R-3m", "property": "effective masses", "method": {"name": "r²SCAN without spin–orbit coupling or phonons, as the bare bands' conductivity masses, averaged over each edge's carriers at 300 K", "program": "The DFT code and BoltzTraP2 26.3.1", "known_error": "We have no test on bands as narrow as its holes', whose masses depend strongly on the functional, and whose real carriers often hop as small polarons, while in our tests the electrons' masses of 12 semiconductors were 8% off HSE06's."}, "notes": ["A carrier's mass is the harmonic mean over directions.", "The distance to the next band is the least at one k-point, among the states within 0.1 eV of the edge.", "Coordinates of k are in the reciprocal axes of the conventional cell.", "The remaining notes are on the crystal's structure and ground state.", "A crystal with this formula and space group has been made, but this one began from another, predicted structure, and needn't have the same arrangement of atoms.", "The gap of a halide in r²SCAN is typically 25 to 35% too narrow, by our tests."], "values": {"electron_mass_mₑ": 0.6, "electron_masses_by_direction_mₑ": {"in the ab plane": 0.59, "along c": 0.6}, "electron_density_of_states_mass_mₑ": 0.59, "effective_density_of_conduction_states_at_300_K_per_cm3": 1.1e+19, "conduction_bottom_at": "Γ", "distance_to_the_next_conduction_band_eV": 1.62, "hole_mass_mₑ": 4.8, "hole_masses_by_direction_mₑ": {"in the ab plane": 5.3, "along c": 3.9}, "hole_density_of_states_mass_mₑ": 8.2, "effective_density_of_valence_states_at_300_K_per_cm3": 5.9e+20, "valence_top_at": "zone-boundary point k = (0, 0, 1.5)", "distance_to_the_next_valence_band_eV": 0.0}, "structure": {"cell": {"a": 5.215, "c": 14.466}, "sites": [["Ba", "3a", 0, 0, 0], ["Ge", "3b", 0, 0, 0.5], ["F", "18h", 0.1608, 0.8392, 0.4271]], "relaxed_in": "r²SCAN", "starting_structure": "a calculated one from the Alexandria database"}, "ground_state": {"method": "r²SCAN", "program": "dft", "energy_above_hull_meV_per_atom": 63, "magnetic_order": "none"}, "notes_on_the_results": {"notes": ["Two bands meet at the valence top, to within 5 meV.", "The remaining notes are on the crystal's structure and ground state.", "The crystal lies 63 meV per atom above another structure of this formula, a measured one (COD 1010206) in space group R-3m too but with its atoms arranged differently."]}, "run_times": {"this_property": ["r²SCAN single point with band energies, 2 runs (8 atoms, 108 k-points): 8 s (bands at 55 k-points) and 10 s (bands at 124 k-points) on 4 vCPUs (Intel Xeon).", "r²SCAN single point with band energies, 3 runs (8 atoms, 108 k-points): from 6 s to 7 s (both of those: bands at 320 k-points) on 16 vCPUs (Intel Xeon), summing to 20 s.", "BoltzTraP2, band interpolation and Boltzmann transport (8 atoms, 6 bands, 427 irreducible k-points): 10 s on 4 vCPUs (AMD EPYC).", "Together these used 7.2 vCPU-minutes."]}}